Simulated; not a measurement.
{"what": "the N 1s, Hf 4f, Ti 2p and O 1s XPS lines at a defect", "defect": "interstitial N", "place": "1.5 Å from the electrode's outer plane at interface 1", "stack": "orthorhombic Hf₀.₅Zr₀.₅O₂ between TiN(111) electrodes with 5.6 more O per nm²", "series": ["XPS lines: Interstitial N, in a stack of orthorhombic Hf₀.₅Zr₀.₅O₂ between TiN(111) electrodes with 5.6 more O per nm², by its depth", "XPS lines: Interstitials at interface 1, in a stack of orthorhombic Hf₀.₅Zr₀.₅O₂ between TiN(111) electrodes with 5.6 more O per nm², by the element", "XPS lines: Interstitial N at the interface, for orthorhombic Hf₀.₅Zr₀.₅O₂ between electrodes, by the electrode"], "model": "The clean cell has 374 atoms and an area of 160 Å², with sides of 15.2 and 10.5 Å. It repeats the electrode and the oxide with no vacuum, so it's a shorted capacitor with two interfaces, whose outer planes of metal are 18.1 Å apart. The electrode is 7 atomic planes of rock-salt TiN(111), ending in Ti. It's strained by +1.6% and +1.3% in the plane, to fit the oxide, which has r²SCAN's lattice. The oxide has 9 O atoms beyond its formula for each interface. Its interior is polarised across the layers, from interface 2 towards interface 1, and its planes of Hf and Zr alternate. From interface 1 to 2, its planes of 12 cations have 20, 24, 25, 24, 24, 24 and 21 O atoms before, between and after them. The oxide's first layer at interface 1 is polarised the other way, which makes a head-to-head wall about 5 Å in, with an extra O atom. The learned potential PET-MAD annealed its faces from 2200 K, with springs that kept the electrode whole and the layers from mixing. r²SCAN took the lowest of 3 such stacks, tried 14 local disturbances on it (none of the last round lowered it by over 0.06 eV), and relaxed its atoms and period. It is one model, and a real interface has many structures. The Zr atoms at the head-to-head wall can trap electrons, which then count in the charge state of a defect beside them.", "method": "XPS binding energies by ΔSCF in VASP 6.6.1, with plane waves to 420 eV and PAW potentials, in the meta-GGA r²SCAN, the meta-GGA LAK and the GGA PBEsol, each self-consistent. A binding energy is the total energy with one core electron taken from one atom, less the ground state's, with the atoms held. The valence electrons relax about the hole. The hole is spherical and has no spin, and the other core electrons are frozen, so there are no multiplets, spin–orbit splittings, satellites or widths. The structures were relaxed beforehand in our DFT code's r²SCAN. The runs have the one k-point (¼, ¼, 0), 0.2 eV of Gaussian smearing and no spin. The electron goes to the Fermi level, so the cell stays neutral. The hole's periodic images are removed by this study's own model of a Gaussian charge between grounded plates, with the oxide's calculated optical permittivity. The metal's electrons screen the hole, partly on its own atom, whose gain is counted in the bands within about 1 eV of the Fermi level. Holes are made only in the metal and within about 5.5 Å of it, since in so small a cell a further one and its images can pull the oxide's conduction band down to the Fermi level. The defect has the lowest form that a search found near its site, from starts that were built by rule or proposed by learned potentials. It's named as it was built, and its bonds show what it became. Only a few of the added and near atoms have a hole. Most near ones were picked for a bond to an added atom or for the largest change of their potential in our DFT code, so they aren't typical. The Fermi level sets its charge. Its own images are removed by that model too, with the static permittivity and a charge that is fitted to the far atoms' levels. The PAW files are Hf_sv_GW, N, O, Ti_sv and Zr_sv. Where mixing didn't settle, a run went on by direct minimisation, and any error from FEXCP is that first try's.", "known_errors": "Against measurements, this study's HSE06 values (r²SCAN's at metals) were off on average by 0.32 eV (28.4%) in 55 shifts of atoms at interfaces or defects (with the right sign in 50 of the 51 of 0.3 eV or more), 0.33 eV (12.1%) in 16 shifts between layers (with the right sign in 16 of the 16 of 0.3 eV or more) and 0.42 eV (42% of a typical shift of 1 eV) in 38 lines counted from another element's or from a metal's Fermi level. Our marks are 25% with nine right signs in ten for each of the first two groups, and 0.5 eV for the third. By those, the first misses. Without GeO₂'s values, whose miss led us to change Ge's PAW file, the first group was 0.29 eV (26.6%) off, and the first misses. 49 more measured values have no calculated one. A measured peak's assignment to a bonding is itself often inferred, and some were measured on another shell, as Ga's and Ge's 3d. Of the shifts in the first two groups, O's 12 were 0.50 eV (32.1%) off. As a test of the frozen core, HSE06's shifts between gas molecules were set against all-electron ΔSCF in PySCF: N 1s was, on average over 5 shifts, 0.07 eV (2%) off; Hf 4f was, on average over 3 shifts, 0.29 eV (21%) too large; Ti 2p was, in one shift, 0.29 eV (7%) too large; O 1s was, on average over 15 shifts, 0.02 eV (1%) off. The oxide's binding energies include this model's interface dipole, and are probably too high: against 18 measurements, such stacks' barriers for electrons in our DFT code's HSE06 were 0.8 eV off on average (25%) with oxidised interfaces and 1.3 eV (42%) with stoichiometric ones, mostly too low. In r²SCAN, in two stacks on Ru, a 4 × 4 mesh of k-points lowered the metal's line by 0.12 to 0.13 eV, which can be most of a metal atom's shift, and six of the oxide's by up to 0.06 eV (6% of a shift of 1 eV). In four stacks, twice the area moved eight of the oxide's lines by −0.07 to +0.12 eV. It raised most those whose hole draws part of an electron into the oxide, as happens where the barrier is low. ", "notes": ["With the defect, the added N375 has taken the site of O146, which has moved by 3.5 Å; 10 bonds beyond the defect's own atoms have formed or broken, so the changes include a rearrangement of the stack.", "The oxide's first layer at interface 1 is polarised the other way, which makes a head-to-head wall about 5 Å in, with an extra O atom. The Zr atoms at the head-to-head wall can trap electrons, which then count in the charge state of a defect beside them.", "No value is given where the hole and its periodic images pull an empty level of the oxide down to the Fermi level, and so draw electrons from the metal, which sudden photoemission need not do. That is so in r²SCAN, LAK and PBEsol for Hf299 in the clean stack, Hf303 in the clean stack, Hf308 in the clean stack, O186 in the clean stack, O174 in the clean stack, O182 in the clean stack and O182 with the defect.", "A hole within 3.5 Å of the metal can take much of an electron from it. Its value is then that of this well-screened state, which lies up to about 1 eV under the poorly screened one, may hold only part of the line's intensity, and doesn't count in a mean line. That is so in r²SCAN, LAK and PBEsol for Hf159 in the clean stack and Hf159 with the defect."], "conventions": "A shift is positive where the binding energy is higher, and counts from a layer's mean line in the clean stack: N 1s and Ti 2p from that of the electrode and Hf 4f and O 1s from that of the orthorhombic Hf₀.₅Zr₀.₅O₂. A mean line is that of the layer's regular inner atoms, with their mean initial state and the mean screening of up to three of them. In the oxide they are those 3 to 5.5 Å from the metal, which screens them more than it would a thick film, and so unevenly that this zero is uncertain by a few tenths of an eV. A shift's initial-state part is that of the core's Kohn–Sham level in the ground state, and its final-state part is the rest, which comes from how the hole is screened. Each binding energy is calculated as a difference from the same line in a gas, and put on an absolute scale by the measured N 1s at 405.56 eV in NH₃ (as given in Huang, J. Chem. Theory Comput., 20, 7990, 2024), Ti 2p₃/₂ at 465.4 eV in TiCl₄ (as given in Kahk, Faraday Discuss., 236, 364, 2022) and O 1s at 539.9 eV in H₂O (as given in Huang, J. Chem. Theory Comput., 20, 7990, 2024). A shift uses no measured value. Bader charges are our DFT code's, in r²SCAN, without the hole. Atoms keep their numbers in the clean stack. A depth counts from the plane that divides two layers, which an interface's own atoms can lie on either side of. Added atoms follow the last. A change is an atom's binding energy with the defect, less its own in the clean stack. Places in Å count from the defect's centre, with z across the layers.", "mean_lines_of_the_clean_stack": [{"line": "Ti 2p", "layer": "electrode", "inner_atoms": 40, "of_which_a_hole_counts_in_the_mean": 1, "shift_eV": "the zero", "Ti 2p₃/₂ binding energy from the Fermi level, eV": {"r²SCAN": 455.15, "LAK": 455.02, "PBEsol": 455.59}, "standard_deviation_of_their_initial_state_shifts_in_PBEsol_eV": 0.03}, {"line": "N 1s", "layer": "electrode", "inner_atoms": 20, "of_which_a_hole_counts_in_the_mean": 1, "shift_eV": "the zero", "N 1s binding energy from the Fermi level, eV": {"r²SCAN": 396.98, "LAK": 396.9, "PBEsol": 397.24}, "standard_deviation_of_their_initial_state_shifts_in_PBEsol_eV": 0.02}, {"line": "Hf 4f", "layer": "orthorhombic Hf₀.₅Zr₀.₅O₂", "inner_atoms": 12, "of_which_a_hole_counts_in_the_mean": 0, "shift_eV": "the zero", "standard_deviation_of_their_initial_state_shifts_in_PBEsol_eV": 0.11}, {"line": "O 1s", "layer": "orthorhombic Hf₀.₅Zr₀.₅O₂", "inner_atoms": 49, "of_which_a_hole_counts_in_the_mean": 1, "shift_eV": "the zero", "O 1s binding energy from the Fermi level, eV": {"r²SCAN": 531.78, "LAK": 531.75, "PBEsol": 531.77}, "standard_deviation_of_their_initial_state_shifts_in_PBEsol_eV": 0.37, "part of the line that is screening by the other layers, in the continuum model, eV": -0.31}], "the_same_atoms_in_the_clean_stack": [{"atom": "Hf159", "place": "2.8 Å into the orthorhombic Hf₀.₅Zr₀.₅O₂ from the electrode's outer plane at interface 1", "bonds_angstrom": {"O172": 1.995, "O175": 2.092, "O146": 2.1, "O182": 2.169, "O181": 2.212, "O357": 2.218, "O360": 2.352}, "bader_charge": 2.67, "Hf 4f binding energy from the Fermi level, less that of gaseous HfF₄ from the vacuum, eV": {"r²SCAN": -8.12, "LAK": -7.96, "PBEsol": -8.15}, "its_gain_of_electrons_with_the_hole_in_r²SCAN": 0.7}, {"atom": "Ti127", "place": "in the electrode's outer plane at interface 1", "bonds_angstrom": {"N107": 2.048, "N102": 2.066, "N106": 2.086, "O361": 2.131, "O146": 2.156, "O145": 2.179}, "bader_charge": 1.77, "Ti 2p shift, eV": {"r²SCAN": -0.27, "LAK": -0.3, "PBEsol": -0.23}, "parts_of_PBEsol's_shift_eV": {"initial_state": -0.04, "final_state": -0.19}, "Ti 2p₃/₂ binding energy from the Fermi level, eV": {"r²SCAN": 454.88, "LAK": 454.72, "PBEsol": 455.37}}, {"atom": "O182", "place": "4.2 Å into the orthorhombic Hf₀.₅Zr₀.₅O₂ from the electrode's outer plane at interface 1", "bonds_angstrom": {"Hf157": 2.158, "Zr194": 2.16, "Hf159": 2.169, "Zr193": 2.22}, "bader_charge": -1.38}], "with_the_defect": [{"place": "1.5 Å outside the electrode's outer plane at interface 1", "new_bonds_angstrom": {"Ti127–N375": 2.07, "Ti128–N375": 2.26, "Ti131–N375": 2.24, "O146–Hf160": 2.13, "O146–Zr193": 2.27, "O146–Zr196": 2.37, "Hf157–N375": 2.26, "Hf159–N375": 2.09, "O183–Zr189": 2.36, "O183–Hf229": 2.35}, "broken_bonds_angstrom": {"Ti127–O146": 4.48, "Ti128–O146": 5.81, "Ti131–O146": 4.36, "O146–Hf159": 3.97, "Hf160–O183": 4.41}, "atoms_with_a_hole": [{"atom": "N375", "which": "added", "place": "1.5 Å outside the electrode's outer plane at interface 1", "bonds_angstrom": {"Ti127": 2.07, "Hf159": 2.093, "Ti131": 2.235, "Hf157": 2.256, "Ti128": 2.262}, "bader_charge": -1.83, "N 1s shift, eV": {"r²SCAN": 0.26, "LAK": 0.28, "PBEsol": 0.18}, "parts_of_PBEsol's_shift_eV": {"initial_state": -0.05, "final_state": 0.23}, "N 1s binding energy from the Fermi level, eV": {"r²SCAN": 397.24, "LAK": 397.18, "PBEsol": 397.42}}, {"atom": "Hf159", "which": "bonded to the added N", "place": "2.8 Å into the orthorhombic Hf₀.₅Zr₀.₅O₂ from the electrode's outer plane at interface 1", "bonds_angstrom": {"O172": 2.049, "N375": 2.093, "O182": 2.124, "O175": 2.139, "O357": 2.227, "O181": 2.251, "O360": 2.374}, "bader_charge": 2.6, "Hf 4f binding energy from the Fermi level, less that of gaseous HfF₄ from the vacuum, eV": {"r²SCAN": -8.59, "LAK": -8.43, "PBEsol": -8.59}, "its_gain_of_electrons_with_the_hole_in_r²SCAN": 0.57, "change_eV": {"r²SCAN": -0.47, "LAK": -0.46, "PBEsol": -0.44}, "parts_of_PBEsol's_change_eV": {"initial_state": -0.49, "final_state": 0.05}}, {"atom": "Ti127", "which": "bonded to the added N", "place": "in the electrode's outer plane at interface 1", "bonds_angstrom": {"N107": 2.049, "N375": 2.07, "N106": 2.082, "N102": 2.134, "O361": 2.136, "O145": 2.211}, "bader_charge": 1.78, "Ti 2p shift, eV": {"r²SCAN": -0.28, "LAK": -0.29, "PBEsol": -0.25}, "parts_of_PBEsol's_shift_eV": {"initial_state": -0.16, "final_state": -0.09}, "Ti 2p₃/₂ binding energy from the Fermi level, eV": {"r²SCAN": 454.87, "LAK": 454.73, "PBEsol": 455.34}, "change_eV": {"r²SCAN": 0.0, "LAK": 0.01, "PBEsol": -0.02}, "parts_of_PBEsol's_change_eV": {"initial_state": -0.12, "final_state": 0.1}}, {"atom": "O182", "which": "2.8 Å from the defect's centre", "place": "4.2 Å into the orthorhombic Hf₀.₅Zr₀.₅O₂ from the electrode's outer plane at interface 1", "bonds_angstrom": {"Hf159": 2.124, "Zr194": 2.143, "Zr193": 2.183, "Hf157": 2.229}, "bader_charge": -1.35}], "near_atoms_angstrom": {"N375": [0.0, 0.0, 0.0], "Ti127": [-1.34, -0.65, -1.44], "Hf159": [1.33, 0.91, 1.33], "Ti131": [1.59, -0.75, -1.38], "Hf157": [-1.13, -1.29, 1.47], "Ti128": [0.1, 1.8, -1.37], "O182": [0.0, 0.12, 2.78], "O361": [-1.4, -2.42, -0.24], "O145": [-2.96, 0.23, -0.22], "N106": [0.13, -1.64, -2.53], "O360": [3.06, -0.01, -0.01], "N107": [-1.38, 1.05, -2.58], "N111": [1.65, 0.98, -2.49], "O359": [-1.4, 2.87, -0.25], "O357": [1.85, 2.63, 0.01], "O148": [1.84, -2.66, -0.01], "O175": [2.2, -0.69, 2.44]}, "PBEsol's initial-state changes of the near atoms' lines, with no hole, eV": {"Ti127 2p": -0.12, "Hf159 4f": -0.49, "Ti131 2p": -0.02, "Hf157 4f": -0.01, "Ti128 2p": -0.02, "O182 1s": -0.25, "O361 1s": -0.07, "O145 1s": -0.14, "N106 1s": -0.04, "O360 1s": -0.03, "N107 1s": -0.03, "N111 1s": -0.01, "O359 1s": -0.09, "O357 1s": -0.09, "O148 1s": -0.12, "O175 1s": -0.08}}], "agreement_of_the_functionals_on_the_changes": {"margin": 0.1, "all methods": {"on_each_atom's_sign": {"agree": 1, "disagree": 0, "too_close_to_tell": 1}, "on_each_pair's_order": {"agree": 1, "disagree": 0}}, "LAK against r²SCAN": {"on_each_atom's_sign": {"agree": 1, "disagree": 0, "too_close_to_tell": 1}, "on_each_pair's_order": {"agree": 1, "disagree": 0}, "mean_difference": 0.01, "mean_absolute_difference_as_percent_of_the_mean_size": 4.3, "mean_absolute_difference_in_changes_between_atoms_as_percent_of_their_mean_size": 0.0}, "PBEsol against r²SCAN": {"on_each_atom's_sign": {"agree": 1, "disagree": 0, "too_close_to_tell": 1}, "on_each_pair's_order": {"agree": 1, "disagree": 0}, "mean_difference": 0.005, "mean_absolute_difference_as_percent_of_the_mean_size": 10.6, "mean_absolute_difference_in_changes_between_atoms_as_percent_of_their_mean_size": 10.6}}, "median minutes for one hole on 32 CPUs, with each functional starting from the last one's orbitals": {"PBEsol": 30.6, "r²SCAN": 25.4, "LAK": 24.2}, "run_times": ["single points of the ground state in VASP, in PBEsol, then r²SCAN, then LAK, 2 runs (374 to 375 atoms): 4,543 to 5,099 s each on 32 vCPUs (AMD EPYC).", "single points with a core hole in VASP, in PBEsol, then r²SCAN, then LAK, 15 runs (374 to 375 atoms): 2,903 to 10,112 s each on 32 vCPUs (AMD EPYC, Intel Xeon)."]}